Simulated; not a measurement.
{"formula": "TaAl2", "space_group": "Cmcm", "property": "electric field gradients and quadrupole couplings", "method": {"name": "r²SCAN", "program": "dft", "known_error": "In our tests on 74 crystals, 83 quadrupole couplings of various elements lay typically 10% from the measured ones, and within 25% four times in five, though small ones can be far off."}, "notes": ["The gradients are for atoms at rest. Vzz is the tensor's principal value of largest size. A coupling is the size of eQVzz/h, for the isotope's tabulated quadrupole moment Q (Stone, IAEA, INDC(NDS)-0833, 2021). A site's number counts its element's sites in the structure's order.", "Spin–orbit coupling is left out, which can move the gradients at and beside Ta. In our tests it moved some heavy elements' by next to nothing, and Bi's in Bi₂Se₃ by over half."], "caution": "Some of these results are doubtful; see the notes after them.", "structure": {"cell": {"a": 3.904, "b": 13.186, "c": 3.768}, "sites": [["Ta", "4c", 0, 0.0863, 0.25], ["Al", "4c", 0, 0.4241, 0.25], ["Al", "4c", 0, 0.7499, 0.25]], "relaxed_in": "r²SCAN", "starting_structure": "a calculated one from the Alexandria database"}, "values": {"sites": {"Ta": {"Vzz_1e21_V_per_m2": -23.7, "asymmetry": 0.63, "isotope": "181Ta", "quadrupole_coupling_size_MHz": 1818, "highest_NQR_line_MHz": 373}, "Al1": {"Vzz_1e21_V_per_m2": 2.62, "asymmetry": 0.52, "Vzz_axis": "along b", "isotope": "27Al", "quadrupole_coupling_size_MHz": 9.28, "highest_NQR_line_MHz": 2.66}, "Al2": {"Vzz_1e21_V_per_m2": -0.76, "asymmetry": 0.26, "Vzz_axis": "along b", "isotope": "27Al", "quadrupole_coupling_size_MHz": 2.68, "highest_NQR_line_MHz": 0.794}}}, "ground_state": {"method": "r²SCAN", "program": "dft", "energy_above_hull_meV_per_atom": 63, "magnetic_order": "none"}, "notes_on_the_results": {"notes": ["By Löwdin's projections, Al1's p orbital along the axis of Vzz holds 0.65 electrons, and the two across it 0.79 each on average; Al2's p orbital along the axis of Vzz holds 0.81 electrons, and the two across it 0.72 each on average. These counts move charge from anions to cations, so they compare only between sites with like neighbours, and to about 0.03 electron. In our tests an imbalance of under 0.2 electron followed the gradient poorly.", "At Ta, a coarser mesh of k-points may change the gradient by up to a quarter, or by 0.04 × 10²¹ V/m² where it is small.", "The remaining notes are on the crystal's structure and ground state.", "Another structure of this formula, one from Alexandria in space group Pnma, lies 22 meV per atom below the crystal."]}, "run_times": {"this_property": ["r²SCAN single point with electric field gradients (6 atoms, 4,116 k-points): 10 s on 16 vCPUs (AMD EPYC).", "r²SCAN single point with electric field gradients (6 atoms, 1,944 k-points): 20 s on 4 vCPUs (AMD EPYC).", "r²SCAN single point (6 atoms, 972 k-points): 11 s on 4 vCPUs (AMD EPYC).", "Together these used 4.7 vCPU-minutes."]}}